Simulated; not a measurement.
{"formula": "MgS", "space_group": "Fm-3m", "property": "the electronic and static permittivities, Born charges and optical vibrations at Γ", "method": {"name": "the dielectric response, starting from the crystal as relaxed in PBEsol", "program": "our DFT code", "run_in": "PBEsol", "as_run": ["Our DFT code calculated the response to a field and the vibrations at Γ by perturbation theory in PBEsol, for the relaxed crystal. The k-mesh may be coarse for the vibrations. It wasn't refined further, since a small error in their forces would change the static permittivity by under 4%."], "by_quantity": ["birefringence: PBEsol, of the electrons alone, at long wavelengths; in size", "refractive index: PBEsol, of the electrons alone, at long wavelengths"], "in_general": "Perturbation theory gives the electronic permittivity and, except in most magnets, the Born charges. Where it can't take the ground state's functional, another stands in. Harmonic vibrations give the ions' part. Against measurements, r²SCAN's electronic permittivity was typically 5% off (HSE06's 2%), at worst 31% high or 66% low, and the top frequency 3%. Across 120 crystals, r²SCAN's static permittivity was typically 4% off below 20, and 21% above. Our DFT code gives the electrons' response and force constants. A repeat uses VASP. Our own scripts take slopes where runs give only forces or Berry phases, impose symmetry and sum rules, find the modes, and apply Gonze and Lee's formulas."}, "caution": "Some of these results are doubtful; see the notes after them.", "structure": {"cell": {"a": 5.183}, "sites": [["Mg", "4a", 0, 0, 0], ["S", "4b", 0.5, 0.5, 0.5]], "relaxed_in": "PBEsol", "starting_structure": "a measured one from the Crystallography Open Database"}, "values": {"electronic_permittivity": 5.53, "static_permittivity": 14.8, "refractive_index": 2.352, "birefringence": 0, "lowest_optical_vibration_at_Γ_in_cm⁻¹": 242, "highest_vibration_at_Γ_without_the_longitudinal_shift_in_cm⁻¹": 242, "highest_vibration_at_Γ_with_the_longitudinal_shift_in_cm⁻¹": 397}, "notes_on_the_results": {"notes": ["Our DFT code calculated the response to a field and the vibrations at Γ by perturbation theory in PBEsol, for the relaxed crystal. The k-mesh may be coarse for the vibrations. It wasn't refined further, since a small error in their forces would change the static permittivity by under 4%.", "Electronic permittivity ε∞, with the ions held: 5.53. Well below the gap and above the vibrations, the mean gives a refractive index of 2.352.", "Born charges in e, as means over directions: Mg +2.31, S −2.31.", "Static permittivity, with the ions free and the cell held: 14.8. The ions' part comes from the vibration at 242 cm⁻¹, whose kinetic energy is 57% Mg and 43% S.", "Optical vibrations at Γ, without the longitudinal shift, in cm⁻¹: 242* (×3). Those marked * are infrared-active. With the field that a long polar wave brings, the highest frequency in any direction is 397 cm⁻¹."]}, "run_times": {"this_calculation": ["Our DFT code, PBEsol DFPT Γ-point phonons, permittivity and Born charges with their ground state (2 atoms, 7×7×7 k-mesh, 8×8×8 k-mesh for the field's response in a reduced basis): 4 s on 4 vCPUs (AMD EPYC)."]}}